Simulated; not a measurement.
{"material": "amorphous Ge₀.₆Mg₀.₄O₁.₃₇N₀.₁₅ on GaN", "family": "amorphous insulators on GaN and silicon carbide", "design": {"channel": "GaN", "host": "Ge", "guest": "Mg", "share": 0.4, "nitrogen": 0.1}, "what": "one cell of amorphous Ge₀.₆Mg₀.₄O₁.₃₇N₀.₁₅", "formula": "Mg19Ge29N8O65", "method": "Quenched from the melt with the learned potential PET-MAD, which also gave the vibrations, and relaxed with its cell in r²SCAN (our DFT code). The gap with vibrations is from one snapshot, so its difference from the gap at rest is noisy. A gap is at Γ. It passes over one filled level for every 20 anions, and up to as many empty ones that are spread over fewer than ten atoms. The optical permittivity is from r²SCAN in VASP.", "check_against_measurements": {"summary": "Barriers for holes were compared with 18 photoemission values from three groups, mostly of simple oxides on GaN. A change of insulator within one group's values was 0.63 eV off, against 1.03 eV for predicting no change, but among the metal oxides alone it was hardly better than predicting no change. Barriers for electrons failed the same check (1.6 eV off, no better than no change), and oxynitrides, the interface's own dipole and the other properties are unchecked.", "properties": {"barrier for holes": {"bar": "missed, with an error in a change of 0.63 eV, where 0.5 was allowed and predicting no change gives 1.03", "least_change_taken_as_resolved": "0.65 eV"}}, "failed": {"barrier for electrons": "an error in a change of 1.63 eV, against a bar of 0.50 and 1.60 for predicting no change"}}, "known_limit": "Against 12 measured cases on GaN and SiC, ten of this method's conduction edges were within about 0.8 eV, as often high as low. MgO's was about 3 eV too low, and that of an oxide of Al and Ti 1.5 eV too high. So a change in the barrier for electrons between insulators was no better than predicting none.", "caveats": ["By our own rule, a cell is partly crystallised if its cations' strongest Bragg peak is over half a perfect crystal's. Glassy ones have 0.15 to 0.4 of it, and some lie between.", "The hybrid's gaps of these glasses can miss those of real films by about 2 eV either way. Silica's is 9.9 eV against a measured 8.9 (Afanas'ev and Stesmans, 2000), and MgO's barriers on GaN are 2.3 eV for holes and 0.1 for electrons, against a measured 1.2 and 2.8 (Supardan and colleagues, 2019)."], "quench_ps": 14.7, "partly_crystallised": false, "density_g_cm3": 3.971, "optical_permittivity_zz": 3.036, "gap_ev": {"r2scan": 3.118, "hse06": 4.192, "dielectric_dependent_pbe0": 5.706, "dielectric_dependent_pbe0_with_vibrations": 5.609}, "cations": {"Ge": {"anions_around": 4.241, "median_bond_angstrom": 1.798}, "Mg": {"anions_around": 4.737, "median_bond_angstrom": 2.057}}, "largest_force_left_ev_angstrom": 0.045, "structure_from_learned_potential": {"lattice_angstrom": [[11.59, 0.0, 0.0], [0.0, 11.59, 0.0], [0.0, 0.0, 11.59]], "sites_fractional": [["O", 0.1871, 0.5855, 0.7085], ["Ge", 0.8292, 0.4371, 0.8101], ["O", 0.0436, 0.5741, 0.2718], ["O", 0.7691, 0.6491, 0.5051], ["Ge", 0.7598, 0.5049, 0.5536], ["O", 0.5781, 0.6524, 0.8994], ["Ge", 0.8424, 0.9233, 0.8285], ["Mg", 0.4755, 0.1926, 0.0026], ["O", 0.3247, 0.5279, 0.926], ["Ge", 0.1893, 0.5322, 0.8504], ["O", 0.8117, 0.0563, 0.612], ["O", 0.4124, 0.3546, 0.4102], ["N", 0.1811, 0.1825, 0.4563], ["Mg", 0.4619, 0.8947, 0.0486], ["O", 0.3245, 0.6608, 0.339], ["O", 0.518, 0.8652, 0.7699], ["O", 0.4132, 0.5241, 0.1877], ["O", 0.1134, 0.0879, 0.232], ["Ge", 0.546, 0.4681, 0.1381], ["Ge", 0.2774, 0.0582, 0.4797], ["O", 0.3723, 0.9638, 0.1762], ["O", 0.7293, 0.7657, 0.3015], ["N", 0.8106, 0.41, 0.435], ["O", 0.577, 0.2046, 0.8575], ["O", 0.682, 0.4208, 0.8333], ["Ge", 0.4547, 0.9784, 0.3032], ["Mg", 0.1196, 0.0121, 0.6943], ["O", 0.0567, 0.4484, 0.0803], ["Ge", 0.5944, 0.0515, 0.8305], ["Ge", 0.3541, 0.6716, 0.1943], ["O", 0.0684, 0.8591, 0.2833], ["Ge", 0.9554, 0.3428, 0.4519], ["O", 0.0802, 0.186, 0.6948], ["Ge", 0.5037, 0.6051, 0.6259], ["Mg", 0.9551, 0.715, 0.2969], ["O", 0.0404, 0.9776, 0.5373], ["N", 0.0171, 0.3164, 0.3077], ["Ge", 0.0904, 0.8591, 0.4386], ["O", 0.6905, 0.7828, 0.0822], ["Mg", 0.4302, 0.5229, 0.3738], ["O", 0.5141, 0.3796, 0.0211], ["O", 0.6063, 0.4136, 0.2681], ["O", 0.7665, 0.8436, 0.7091], ["Mg", 0.2119, 0.2308, 0.8241], ["O", 0.9057, 0.3163, 0.8498], ["Mg", 0.9754, 0.001, 0.2345], ["O", 0.1263, 0.9272, 0.0282], ["Ge", 0.0888, 0.0366, 0.9259], ["O", 0.1975, 0.8313, 0.769], ["Ge", 0.9969, 0.4434, 0.2162], ["Ge", 0.7542, 0.3818, 0.2883], ["O", 0.6488, 0.5752, 0.1132], ["O", 0.6062, 0.0153, 0.26], ["O", 0.0872, 0.1793, 0.9696], ["N", 0.973, 0.0113, 0.8129], ["Ge", 0.3872, 0.2406, 0.3207], ["Ge", 0.1411, 0.726, 0.6763], ["O", 0.4076, 0.5338, 0.5392], ["O", 0.1408, 0.3937, 0.8504], ["O", 0.7341, 0.0202, 0.878], ["O", 0.8589, 0.4802, 0.6638], ["O", 0.3439, 0.269, 0.9292], ["O", 0.4817, 0.7514, 0.153], ["Ge", 0.6066, 0.3166, 0.7527], ["Mg", 0.3374, 0.941, 0.7743], ["O", 0.8565, 0.5575, 0.8952], ["N", 0.4025, 0.0992, 0.3911], ["O", 0.2363, 0.9288, 0.4005], ["Mg", 0.0301, 0.3333, 0.9612], ["Mg", 0.726, 0.6483, 0.9606], ["O", 0.9347, 0.2103, 0.5192], ["Ge", 0.6253, 0.7034, 0.2005], ["Ge", 0.1487, 0.2698, 0.5879], ["Ge", 0.1395, 0.2149, 0.3052], ["N", 0.5868, 0.0314, 0.6688], ["O", 0.7052, 0.8754, 0.4907], ["O", 0.6199, 0.4974, 0.6116], ["O", 0.4714, 0.4048, 0.7683], ["O", 0.504, 0.2151, 0.2177], ["O", 0.284, 0.0097, 0.6199], ["O", 0.9915, 0.7291, 0.6973], ["Ge", 0.475, 0.7357, 0.8432], ["Mg", 0.8675, 0.7685, 0.5877], ["O", 0.8771, 0.0279, 0.3652], ["Ge", 0.4063, 0.4025, 0.9044], ["Mg", 0.4112, 0.3634, 0.5869], ["O", 0.2757, 0.2976, 0.6605], ["O", 0.0672, 0.3924, 0.5415], ["O", 0.7426, 0.2448, 0.6924], ["Mg", 0.7487, 0.9332, 0.3181], ["O", 0.2359, 0.7174, 0.1159], ["N", 0.553, 0.7438, 0.5706], ["O", 0.184, 0.7667, 0.5338], ["O", 0.8443, 0.4488, 0.1906], ["O", 0.4988, 0.0275, 0.9495], ["O", 0.3736, 0.8133, 0.9275], ["O", 0.8416, 0.9461, 0.16], ["O", 0.2182, 0.0495, 0.8378], ["Ge", 0.843, 0.8244, 0.0747], ["Ge", 0.6262, 0.8766, 0.6404], ["Ge", 0.6287, 0.1631, 0.2966], ["Mg", 0.1993, 0.9399, 0.1922], ["O", 0.2653, 0.2687, 0.2354], ["O", 0.7492, 0.2345, 0.2428], ["O", 0.4766, 0.8581, 0.3844], ["O", 0.9306, 0.7141, 0.13], ["N", 0.8568, 0.8025, 0.9234], ["O", 0.6615, 0.155, 0.4428], ["O", 0.5727, 0.6355, 0.3412], ["Ge", 0.9133, 0.0621, 0.5032], ["Ge", 0.6655, 0.1495, 0.5958], ["O", 0.5481, 0.2615, 0.6188], ["O", 0.9628, 0.7759, 0.453], ["Ge", 0.6476, 0.7351, 0.4409], ["Mg", 0.0825, 0.625, 0.1022], ["Mg", 0.9068, 0.1799, 0.7426], ["Mg", 0.3415, 0.782, 0.4529], ["Mg", 0.959, 0.6806, 0.8555], ["Mg", 0.2067, 0.7918, 0.9497], ["O", 0.112, 0.6438, 0.9272], ["O", 0.4103, 0.6502, 0.737]]}, "structure_after_r2scan": {"lattice_angstrom": [[11.428, 0.347, -0.138], [0.347, 11.874, -0.013], [-0.138, -0.013, 11.476]], "sites_fractional": [["O", 0.1878, 0.5872, 0.6998], ["Ge", 0.8333, 0.4387, 0.8066], ["O", 0.0526, 0.5655, 0.2803], ["O", 0.7619, 0.6559, 0.5042], ["Ge", 0.7563, 0.5159, 0.5507], ["O", 0.6043, 0.6628, 0.8625], ["Ge", 0.8499, 0.9287, 0.8313], ["Mg", 0.4766, 0.1891, 0.0181], ["O", 0.3224, 0.5221, 0.9264], ["Ge", 0.1879, 0.5316, 0.8416], ["O", 0.8077, 0.0515, 0.5988], ["O", 0.4022, 0.3546, 0.4126], ["N", 0.1811, 0.18, 0.457], ["Mg", 0.4544, 0.8988, 0.0444], ["O", 0.3268, 0.6766, 0.3414], ["O", 0.5104, 0.8685, 0.7656], ["O", 0.3986, 0.5261, 0.1917], ["O", 0.1022, 0.0891, 0.2329], ["Ge", 0.5315, 0.462, 0.1449], ["Ge", 0.2813, 0.0559, 0.4802], ["O", 0.3786, 0.9722, 0.1777], ["O", 0.7103, 0.7701, 0.2983], ["N", 0.807, 0.4162, 0.4358], ["O", 0.5814, 0.2047, 0.872], ["O", 0.6878, 0.4175, 0.841], ["Ge", 0.4676, 0.9841, 0.3042], ["Mg", 0.1207, 0.0105, 0.6922], ["O", 0.0565, 0.4459, 0.0843], ["Ge", 0.595, 0.0559, 0.8374], ["Ge", 0.3523, 0.6773, 0.1946], ["O", 0.0767, 0.8619, 0.2784], ["Ge", 0.9517, 0.3426, 0.4554], ["O", 0.0878, 0.1845, 0.6947], ["Ge", 0.4988, 0.6119, 0.6241], ["Mg", 0.978, 0.7155, 0.2946], ["O", 0.0423, 0.986, 0.5302], ["N", 0.0118, 0.3185, 0.3095], ["Ge", 0.0906, 0.8673, 0.4349], ["O", 0.7015, 0.7495, 0.0729], ["Mg", 0.4196, 0.5224, 0.376], ["O", 0.508, 0.3712, 0.0298], ["O", 0.5982, 0.4114, 0.2757], ["O", 0.767, 0.8484, 0.7144], ["Mg", 0.215, 0.2231, 0.8247], ["O", 0.9161, 0.3204, 0.8482], ["Mg", 0.9692, 0.9978, 0.2208], ["O", 0.1326, 0.9349, 0.0317], ["Ge", 0.0928, 0.0405, 0.926], ["O", 0.1903, 0.8319, 0.7654], ["Ge", 0.9946, 0.4466, 0.2205], ["Ge", 0.7518, 0.3835, 0.2889], ["O", 0.6275, 0.5635, 0.1085], ["O", 0.6177, 0.0195, 0.2683], ["O", 0.0923, 0.1817, 0.9653], ["N", 0.9733, 0.0201, 0.8108], ["Ge", 0.3868, 0.2374, 0.3281], ["Ge", 0.1387, 0.7282, 0.6709], ["O", 0.4047, 0.5341, 0.5419], ["O", 0.1437, 0.3967, 0.8447], ["O", 0.7334, 0.012, 0.8932], ["O", 0.8596, 0.4801, 0.6615], ["O", 0.3423, 0.2639, 0.9337], ["O", 0.4774, 0.7498, 0.145], ["Ge", 0.612, 0.3115, 0.7663], ["Mg", 0.3372, 0.9337, 0.7746], ["O", 0.8595, 0.5565, 0.8922], ["N", 0.4082, 0.097, 0.398], ["O", 0.2419, 0.9325, 0.3985], ["Mg", 0.0411, 0.3374, 0.9614], ["Mg", 0.7158, 0.6068, 0.9696], ["O", 0.9278, 0.2129, 0.5203], ["Ge", 0.6223, 0.6946, 0.1963], ["Ge", 0.1535, 0.2661, 0.5894], ["Ge", 0.1342, 0.2121, 0.3047], ["N", 0.5879, 0.0356, 0.6751], ["O", 0.6981, 0.8719, 0.4964], ["O", 0.6207, 0.5077, 0.6169], ["O", 0.4719, 0.4005, 0.7772], ["O", 0.5044, 0.2129, 0.2226], ["O", 0.2879, 0.0019, 0.6194], ["O", 0.9869, 0.731, 0.6849], ["Ge", 0.4791, 0.7393, 0.8376], ["Mg", 0.8568, 0.7798, 0.5758], ["O", 0.8705, 0.0375, 0.3538], ["Ge", 0.3999, 0.3925, 0.9084], ["Mg", 0.4116, 0.368, 0.593], ["O", 0.2828, 0.2914, 0.6619], ["O", 0.0647, 0.3875, 0.5464], ["O", 0.7471, 0.231, 0.7084], ["Mg", 0.7602, 0.9212, 0.3225], ["O", 0.2309, 0.7124, 0.1085], ["N", 0.5353, 0.7501, 0.5661], ["O", 0.1837, 0.7721, 0.5298], ["O", 0.8374, 0.4545, 0.1928], ["O", 0.498, 0.029, 0.9528], ["O", 0.3731, 0.8127, 0.9248], ["O", 0.8378, 0.9216, 0.1643], ["O", 0.2217, 0.0444, 0.8382], ["Ge", 0.846, 0.8071, 0.0699], ["Ge", 0.6212, 0.8807, 0.6448], ["Ge", 0.6394, 0.1649, 0.2997], ["Mg", 0.2046, 0.9499, 0.1986], ["O", 0.2617, 0.2562, 0.2359], ["O", 0.7526, 0.2389, 0.2422], ["O", 0.4879, 0.8568, 0.3751], ["O", 0.9391, 0.6999, 0.1312], ["N", 0.8928, 0.8155, 0.9259], ["O", 0.6599, 0.1757, 0.448], ["O", 0.5709, 0.6318, 0.3367], ["Ge", 0.9096, 0.0705, 0.4937], ["Ge", 0.6673, 0.1477, 0.602], ["O", 0.5529, 0.265, 0.6279], ["O", 0.9542, 0.7979, 0.4409], ["Ge", 0.6282, 0.7448, 0.4342], ["Mg", 0.0882, 0.6129, 0.0942], ["Mg", 0.9173, 0.1853, 0.7483], ["Mg", 0.3525, 0.7925, 0.4584], ["Mg", 0.9498, 0.679, 0.842], ["Mg", 0.1978, 0.7906, 0.9479], ["O", 0.1084, 0.6412, 0.9184], ["O", 0.4047, 0.657, 0.7372]]}, "run_times": ["r²SCAN and HSE06 on the channel's crystal in our DFT code (4 atoms): 11 s on 16 vCPUs (Intel Xeon).", "melt, quench and vibrations of the glass with PET-MAD, 6 runs (121 atoms): 3,193 to 3,471 s each on 4 vCPUs (AMD EPYC).", "r²SCAN relaxation of the glass in our DFT code, 6 runs (121 atoms): 292 to 993 s each on 16 vCPUs (AMD EPYC, Intel Xeon).", "levels of the glass in our DFT code, once with HSE06 and twice with dielectric-dependent PBE0, 6 runs (121 atoms): 410 to 2,894 s each on 16 vCPUs (AMD EPYC, Intel Xeon).", "melt and quench of the insulator on the channel with PET-MAD, 10 runs (303 atoms): 1,592 to 7,774 s each on 16 vCPUs (AMD EPYC).", "r²SCAN relaxation of the stack in our DFT code, 10 runs (393 atoms): 361 to 806 s each on 16 vCPUs (AMD EPYC, Intel Xeon)."]}